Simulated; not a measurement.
{"formula": "YbIn", "space_group": "Pm-3m", "property": "relaxed structure and formation energy", "method": {"name": "r²SCAN", "program": "dft", "known_error": "On alloys and other crystals with few anions or none in our tests, it missed measured formation enthalpies by 0.05 eV per atom and volumes by 1.5% on average."}, "notes": ["A learned potential took the relaxation's first steps, and DFT finished it. No distortion of lower symmetry was looked for, except any that an order of spins or orbitals brings, so the crystal may be unstable against one.", "The hull is built from a list of measured and predicted phases of these elements, in the same method. Most of those were relaxed by a learned potential and then loosely by DFT, which in a few left the potential's cell as it was.", "The states at the Fermi level are averaged over about 0.1 eV.", "The formation energy is relative to fcc Yb and tetragonal In.", "r²SCAN binds trivalent Yb too weakly, by about 0.6 eV for each Yb atom beyond its usual error, and divalent YbCl₂ by 0.4, in our tests against measurement. It also puts Yb's filled 4f levels too high, which narrows the gap of a compound of divalent Yb or closes it."], "caution": "Some of these results are doubtful; see the notes after them.", "values": {"formation_energy_eV_per_atom": -0.619, "energy_above_hull_meV_per_atom": 0, "cohesive_energy_eV_per_atom": 2.83, "band_gap_eV": 0.0, "states_at_fermi_level_per_eV_per_atom": 0.77, "unenhanced_sommerfeld_coefficient_mJ_per_K2_per_mol_of_atoms": 1.81, "density_g_per_cm3": 8.91, "volume_Å3_per_atom": 26.83, "magnetic_order": "none", "formation_energy_with_spin_orbit_eV_per_atom": -0.625, "band_gap_with_spin_orbit_eV": 0.0, "states_at_fermi_level_with_spin_orbit_per_eV_per_atom": null, "dimensions_of_bonding": 3, "is_polar": false, "nearest_neighbours_Å": {"Yb–In": 3.27}, "neighbours": {"Yb": "8 In at 3.27 Å and 6 Yb at 3.77 Å", "In": "8 Yb at 3.27 Å [cube]"}, "shortest_distances_of_other_pairs_Å": {"In–In": 3.77}, "lowest_mixture_of_other_formulas": [{"formula": "YbIn2", "space_group": "P6_3/mmc", "share_of_atoms": 0.5, "formation_energy_eV_per_atom": -0.578, "structure_is_from": "the Materials Project"}, {"formula": "Yb2In", "space_group": "Pnma", "share_of_atoms": 0.5, "formation_energy_eV_per_atom": -0.486, "structure_is_from": "the Materials Project"}], "energy_above_that_mixture_meV_per_atom": -87}, "measured": ["Measured at an unlisted temperature: a = 3.808 Å (McMasters et al., Journal of the Less-Common Metals 23, 253, 1971; COD 1538827). The relaxed volume is 2.8% smaller.", "Measured: volume 27.60 Å³/atom (diffraction)."], "structure": {"cell": {"a": 3.772}, "sites": [["Yb", "1a", 0, 0, 0], ["In", "1b", 0.5, 0.5, 0.5]], "relaxed_in": "r²SCAN", "before_relaxation": {"source": "a measured one from the Crystallography Open Database", "space_group": "Pm-3m", "cell": {"a": 3.808}, "sites": [["Yb", "1a", 0, 0, 0], ["In", "1b", 0.5, 0.5, 0.5]]}}, "notes_on_the_results": {"notes": ["One compound that might be among its lowest competing phases, Yb₂₈In₁₁ (structure by analogy, space group Imm2, with 39 atoms in its primitive cell), went uncalculated, so the energy above the hull may be too low.", "The values with spin–orbit coupling rest on a further run, with no atom moved. All the others leave it out. The states vary steeply with energy near the Fermi level, so their average can be far from the density at that level itself.", "Another structure of this formula, one built by analogy with a form of CaIn, in space group I4/mmm, lies 3 meV per atom above the crystal, which counts as a tie, and has nearly the same volume.", "The relaxed crystal is itself among the listed phases, one from the Materials Project, and the Materials Project or the COD lists a sample in its space group.", "No lower state came from starting with parallel or opposed spins."]}, "run_times": {"relaxation_and_ground_state": ["r²SCAN single point, 9 runs: from 3 s (2 atoms, 11×11×11 k-mesh, light settings) to 22 s (4 atoms, 512 k-points, spin-polarised, light settings) on 4 vCPUs (AMD EPYC), summing to 83 s.", "r²SCAN relaxation, 2 runs (2 atoms): 15 s (1,458 k-points, 5 steps) and 15 s (4,000 k-points, 3 steps) on 4 vCPUs (AMD EPYC).", "r²SCAN single point with band energies (2 atoms, 864 k-points, bands at 140 k-points): 5 s on 4 vCPUs (AMD EPYC).", "r²SCAN single point with density of states (2 atoms, 2,916 k-points): 7 s on 4 vCPUs (AMD EPYC).", "r²SCAN+SOC single point with density of states (2 atoms, 2,916 k-points): 33 s on 4 vCPUs (AMD EPYC).", "Together these used 11 vCPU-minutes."]}}